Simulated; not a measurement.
{"formula": "ZnSnN2", "space_group": "I-42d", "property": "point defect", "of": {"defect": "Ni on Sn's site"}, "method": {"name": "r²SCAN supercell at one k-point, searched from several starting structures in PBEsol, corrected for its size, and set against HSE06's band edges", "program": "VASP 6.6.1, with our DFT code for the band edges and the permittivity, and pydefect 0.10.1 for the correction", "known_error": "Twenty-nine levels of Ti to Cu, nearly all in tetrahedral semiconductors, were 0.2 eV from measured ones on average, but both in gaps of over 3.5 eV were 0.8 too high; formation energies were 0.5 eV off for Schottky and Frenkel pairs, nearly all in halides, and a like calculation of neutral oxygen vacancies was 0.8 eV off."}, "notes": ["Charges from +2 to −4 were calculated, in a supercell of 64 atoms whose images lie 9.5 Å apart. There, at one mean-value k-point, away from Γ, VASP relaxed 33 defect structures with PBEsol, and then, with r²SCAN, the best at each charge that the defect held. A relaxation stops, often at its first step in the second functional, once it is predicted to gain under 4 meV more in the first or 8 meV in the second, and that gain is counted. One that runs out of steps may have up to 50 meV left. The size correction (after Kumagai and Oba) uses a static permittivity of 12.5 to 12.8 by axis, from our DFT code's perturbation theory with r²SCAN. That functional gives this crystal a direct gap of only 0.39 eV, so the permittivity is a rough one, from a coarse k-mesh that avoids the points of high symmetry."], "caution": "Some of these results are doubtful; see the notes after them.", "structure": {"cell": {"a": 4.745, "c": 9.575}, "sites": [["Zn", "4a", 0, 0, 0], ["Sn", "4b", 0, 0, 0.5], ["N", "8d", 0.2468, 0.25, 0.125]], "relaxed_in": "r²SCAN", "starting_structure": "a calculated one from the Open Quantum Materials Database"}, "values": {"host_band_gap_eV": 1.17, "stable_charges": [2, 1, 0, -1], "transition_levels": [{"charges": "+2/+1", "above_valence_band_eV": 0.24, "below_conduction_band_eV": 0.93}, {"charges": "+1/0", "above_valence_band_eV": 0.66, "below_conduction_band_eV": 0.51}, {"charges": "0/-1", "above_valence_band_eV": 0.95, "below_conduction_band_eV": 0.22}], "formation_energy_with_fermi_level_at_valence_band_top_eV": {"+2": 2.99, "+1": 3.24, "0": 3.9, "-1": 4.85}, "formation_energy_with_fermi_level_in_mid_gap_eV": 3.82, "growth_for_these_energies": {"chemical_potentials_from_elements_at_0_K_eV": {"Ni": -1.1, "Sn": 0.0}, "in_equilibrium_with": ["elemental Sn", "elemental Zn", "solid Ni₃Zn₂₂ from the Materials Project"]}, "unpaired_electrons": {"+2": 0, "+1": 1, "0": 2, "-1": 3}, "capture_of_a_carrier": {"charge_before": 0, "captures": "hole", "zero_phonon_line_eV": 0.66, "relaxation_energy_eV": 0.11, "mean_phonon_energy_meV": null, "huang_rhys_factor": null, "classical_barrier_to_nonradiative_capture_eV": null, "emission_peak_if_radiative_eV": 0.55, "emission_width_at_300_K_eV": 0.18}}, "ground_state": {"method": "r²SCAN", "program": "our DFT code", "energy_above_hull_meV_per_atom": 8, "magnetic_order": "none"}, "notes_on_the_results": {"notes": ["Aligned by the mean electrostatic potential, HSE06's valence-band top lies 0.58 eV below r²SCAN's, and its conduction-band bottom 0.19 eV above r²SCAN's, whose gap is 0.41 eV with the supercell's settings. These values leave out spin–orbit coupling, which hardly changes the ground state's gap. Unless it is said below, a deep level stays put while those edges move, so its depth changes by that edge's shift.", "At a charge of −1, with three unpaired electrons and 65% of the atoms' spin on one Ni, it has 4 N at 1.95 Å, where Sn had 4 N at 2.07 Å. At a charge of 0, with two unpaired electrons and 68% of the atoms' spin on one Ni, it has 4 N at 1.92 Å, where Sn had 4 N at 2.07 Å. At a charge of +1, with one unpaired electron and 66% of the atoms' spin on one Ni, it has 4 N at 1.88 Å, where Sn had 4 N at 2.07 Å. At a charge of +2, it has 4 N at 1.84 Å, where Sn had 4 N at 2.07 Å.", "By these energies the crystal can't form from N₂ at 1000 K and 1 bar (−1.03 eV for N), so the growth that needs the least of that gas is taken, whether or not it is the best.", "At a charge of 0 the defect can capture a hole from the valence-band top, which frees 0.66 eV. The atoms then move, by 0.7 amu^½ Å in mass-weighted distance, and give 0.11 eV to phonons, so the emission peaks at 0.55 eV. Of that relaxation, 0.07 eV is the correction for the cell's size, mostly for the ions' polarisation beyond it. The motion and its forces are only those within the cell. They relax too little within the cell for the phonons' energy to be told from noise, but by a classical estimate the band is 0.18 eV wide at half its height at 300 K. As it came, that energy is 56 meV, for a Huang–Rhys factor of 1.9, which is only for information. The two states' parabolas cross 0.70 eV up, which is the classical barrier to capture without light. Any error in HSE06's gap passes into these energies. This isn't the light of a transition within Ni's own d or f shells, which wasn't calculated. With so little relaxation the barrier can't be told from noise either. In our tests in GaN, this method's emission peaks were 0.15 to 0.9 eV too low.", "Where Ni has a partly filled d or f shell, its levels are less sure, since r²SCAN misplaces such a shell. That near the valence-band top, and at so high a charge, (+2/+1) may not lie in the gap at all, given the error of the correction for the cell's size.", "With the Fermi level at the valence-band top, the formation energy is 7.07 eV at a charge of −2 and 14.66 eV at −4. By these runs those charges are never stable, and in a larger cell the defect may not keep them.", "The level (+2/+1) lies inside r²SCAN's own valence band, and would leave the gap if it moved with that edge to HSE06's. Only the nearest neighbours are listed, so longer bonds may be left out.", "The remaining notes are on the crystal's structure and ground state.", "The crystal lies 8 meV per atom above another structure of this formula, one from the Materials Project in space group Pna2_1.", "In r²SCAN, a gap as narrow as this crystal's is often half the real one, or less."]}, "run_times": {"this_property": ["Our DFT code, r²SCAN single point (8 atoms, 75 k-points): 5 s on 4 vCPUs (AMD EPYC).", "Our DFT code, HSE06 single point (8 atoms, 147 k-points): 7.5 min on 16 vCPUs (AMD EPYC).", "Our DFT code, r²SCAN single point with band energies (8 atoms, 6×6×6 k-mesh, bands at 4 k-points): 9 s on 4 vCPUs (AMD EPYC).", "Our DFT code, r²SCAN DFPT permittivity and Born charges with their ground state (8 atoms, 75 k-points): 3.1 min on 4 vCPUs (AMD EPYC).", "Our DFT code, r²SCAN DFPT Γ-point phonons with their ground state (8 atoms, 75 k-points): 10 min on 4 vCPUs (AMD EPYC).", "pydefect, finite-size charge corrections, 40 runs: 2 to 3 s each on 4 vCPUs, summing to 96 s.", "Its runs, timed or not, include those on the perfect crystal, and any on an element, but not those behind its hull of competing phases."]}}